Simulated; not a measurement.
{"formula": "SrLa4Se5", "space_group": "I4/mmm", "property": "electric field gradients and quadrupole couplings", "method": {"name": "r²SCAN+rVV10", "program": "dft", "known_error": "In our tests on 74 crystals, 83 quadrupole couplings of various elements lay typically 10% from the measured ones, and within 25% four times in five, though small ones can be far off."}, "notes": ["The gradients are for atoms at rest. Vzz is the tensor's principal value of largest size. A coupling is the size of eQVzz/h, for the isotope's tabulated quadrupole moment Q (Stone, IAEA, INDC(NDS)-0833, 2021). A site's number counts its element's sites in the structure's order."], "caution": "Some of these results are doubtful; see the notes after them.", "values": {"sites": {"Sr": {"Vzz_1e21_V_per_m2": 1.34, "asymmetry": 0.0, "isotope": "87Sr", "quadrupole_coupling_size_MHz": 9.91, "highest_NQR_line_MHz": 1.65}, "La1": {"Vzz_1e21_V_per_m2": -0.31, "asymmetry": 0.0, "Vzz_axis": "along c (towards a neighbouring Se)", "isotope": "139La", "quadrupole_coupling_size_MHz": 1.55, "highest_NQR_line_MHz": 0.332}, "La2": {"Vzz_1e21_V_per_m2": 0.92, "asymmetry": 0.0, "Vzz_axis": "along c (towards a neighbouring Se)", "isotope": "139La", "quadrupole_coupling_size_MHz": 4.6, "highest_NQR_line_MHz": 0.986}, "Se1": {"Vzz_1e21_V_per_m2": 2.93, "asymmetry": 0.0}, "Se2": {"Vzz_1e21_V_per_m2": 0.24, "asymmetry": 0.0}, "Se3": {"Vzz_1e21_V_per_m2": -0.5, "asymmetry": 0.0}}}, "structure": {"cell": {"a": 4.311, "c": 30.59}, "sites": [["Sr", "2a", 0, 0, 0], ["La", "4e", 0, 0, 0.2005], ["La", "4e", 0, 0, 0.3983], ["Se", "2b", 0, 0, 0.5], ["Se", "4e", 0, 0, 0.1], ["Se", "4e", 0, 0, 0.2997]], "relaxed_in": "r²SCAN+rVV10", "starting_structure": "a calculated one from the Alexandria database"}, "ground_state": {"method": "r²SCAN+rVV10", "program": "dft", "energy_above_hull_meV_per_atom": 15, "magnetic_order": "none"}, "notes_on_the_results": {"notes": ["At La1, a coarser mesh of k-points changes the gradient by 24%.", "At La2, a coarser mesh of k-points changes the gradient by 7%.", "At Sr, Se1, Se2 and Se3, a coarser mesh of k-points may change the gradient by up to a quarter, or by 0.04 × 10²¹ V/m² where it is small."]}, "run_times": {"this_property": ["r²SCAN+rVV10 single point with electric field gradients, 2 runs (10 atoms): 15 s (675 k-points) and 26 s (1,600 k-points) on 16 vCPUs (AMD EPYC)."]}}